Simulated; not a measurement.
{"material": "amorphous SiO₂/largely crystalline HfO₂ with an oxide layer of 50% Dy and 50% Ti", "family": "dipole layers between amorphous silica and largely crystalline hafnia", "design": {"dopant": "Dy", "codopant": "Ti", "share": 50}, "added_cations_1e14_per_cm2": {"Dy": 3.63, "Ti": 3.63}, "method": "Learned potentials made this structure. NEP89 quenched the two films, and PET-MAD relaxed them, and then, with every mass set to 25 u, melted the middle of the stack at 5000 K, held it at 3200 K for 4.5 ps, cooled it to 1400 K in 9 ps and then to 100 K, and relaxed it. r²SCAN in our DFT code at 500 eV (PAW, Γ point, dipole correction) then relaxed it for up to 12 steps, towards 0.12 eV/Å. Atoms tagged 0 stayed where the potentials put them, and those tagged 2 moved as one body. The undoped stacks' and crystalline oxides' values were calculated beforehand in our DFT code, with the same PAW files. A threshold shift is the vacuum step of a blank, which is the same stack with a layer of HfO₂, less this stack's. The learned potential is poor for open 4f shells, so it melted Y in place of Dy, and only the DFT relaxation tells the two apart. There Dy is trivalent, with its 4f electrons held in the core, so their levels are left out of the gap.", "check_against_measurements": "This method missed its check: for six elements, differences between mean shifts were 0.32 V off, where 0.25 was allowed and predicting no change gives 0.44. That supports a large change's direction, and not its size. The other quantities are unchecked. Measured with Dy alone, in other stacks: about −0.25 V from a 1 nm cap, of which an unknown share reached the interface (Van Elshocht et al., Journal of Vacuum Science and Technology B 27, 209, 2009). Measured with Ti alone, in other stacks: about +0.25 V for 1 nm of its oxide (Maeng et al., Applied Physics Letters 96, 082905, 2010).", "limits": "There is no silicon channel, gate metal or fixed charge, and the layer was put at the interface by hand. The potentials have no explicit long-range electrostatics. PET-MAD's energies favour large dipoles more than r²SCAN's do, so it probably exaggerates differences between layers. The slab's free faces can set its gap. The melt's height is fixed by an assumed volume for each oxide, which the added thickness mostly repeats.", "note": "This is one small glass. Its step scatters from glass to glass by 0.6 to 1.2 V, depending on the layer, so only the mean of many is a prediction. A state's shares are as our DFT code divides it among the atoms, and another division would give other shares.", "caution": "Some of these results are doubtful; see the notes after them.", "zero_of_the_shifts": "The blank only adds HfO₂ to HfO₂, which should shift nothing, yet its vacuum step lies 0.26 ± 0.05 V from that of the stack with no layer, for an unknown cause. So the zero of these shifts is unsure by about that much, and those from the blank were mostly more negative than the measured ones. This layer's mean shift is negative from the blank and positive from the stack with no layer, so the calculation doesn't show which way it moves a threshold.", "threshold_shift_of_all_cells_V": {"mean": -0.219, "standard_error": 0.068, "cells": 127, "mean_from_the_stack_with_no_layer": 0.053}, "r2SCAN": {"vacuum_step_hafnia_less_silica_eV": -1.292, "slab_gap_eV": 3.534, "highest_filled_state_shares": {"O": 0.95, "Si": 0.01, "Hf": 0.03, "Dy": 0.01, "Ti": 0.01}, "lowest_empty_state_shares": {"O": 0.21, "Si": 0.0, "Hf": 0.05, "Dy": 0.01, "Ti": 0.73}, "threshold_shift_V": -0.537, "largest_force_left_eV_per_angstrom": 0.054, "dopants": {"Dy": {"effective_coordination_number": 5.45, "oxygen_bond_angstrom": 2.257, "share_of_its_oxygens_on_Si": 0.38, "share_of_its_oxygens_on_Hf": 0.52}, "Ti": {"effective_coordination_number": 4.61, "oxygen_bond_angstrom": 1.877, "share_of_its_oxygens_on_Si": 0.15, "share_of_its_oxygens_on_Hf": 0.7}}, "Si_O_Si_bridges": 44, "oxygens_on_one_Si": 8, "O_O_bonds": 0}, "structure_from_the_learned_potentials": {"cell_angstrom": [10.5, 10.5, 29.0], "elements": "O O Si O O Si O O O O Si Si O Si O O Si Si Si O Si O O O Si Si O O O O Si Si O O O O Si O O O O O Si O Si Si O Si O O O O Si O O O O O O O O Si O Si Si Si O O Si O O O O O Hf O O O O O O Hf Hf Hf Hf O Hf Hf O O O O O O O Hf O Hf O O O O O O Hf O Hf Hf O O Hf O Hf O O O O O Hf Hf Hf O O Hf O O O Hf O O O Hf Hf O O Hf O O O O Hf Hf O O Dy O Dy O O O Dy O O O Dy O O O Ti O Ti O Ti Ti O O", "tags": "1001110011011110011100101001010001101000000101000011000101100111111101012112212121111221111122222121122112221122212211111111222211122122121122221111111111111111111111", "positions_angstrom": [[8.199, 3.745, 12.543], [4.109, 6.675, 7.45], [1.584, 4.051, 7.973], [6.66, 6.342, 12.961], [6.615, 4.574, 11.123], [1.948, 3.096, 10.827], [2.352, 7.379, 5.697], [8.678, 5.124, 7.59], [2.656, 1.858, 10.032], [8.774, 3.629, 9.717], [1.629, 8.667, 6.417], [6.895, 4.751, 13.223], [9.54, 9.476, 12.367], [1.65, 8.55, 9.661], [5.29, 7.645, 11.091], [1.655, 8.47, 8.044], [7.398, 9.168, 8.506], [3.794, 6.987, 11.404], [6.64, 7.66, 11.994], [3.626, 2.338, 14.508], [3.836, 0.393, 6.275], [2.869, 3.189, 7.505], [6.076, 5.531, 16.768], [0.127, 3.354, 7.809], [4.17, 2.939, 13.085], [7.943, 5.652, 6.226], [7.91, 9.407, 5.406], [0.096, 8.509, 10.202], [6.96, 10.434, 7.586], [2.582, 7.449, 10.404], [5.672, 6.67, 7.87], [6.789, 10.482, 5.965], [5.194, 10.15, 5.725], [2.471, 9.921, 9.886], [3.429, 7.167, 12.943], [5.534, 3.272, 6.631], [9.148, 8.834, 10.928], [0.074, 8.82, 5.929], [6.182, 8.06, 8.565], [6.534, 6.389, 6.538], [7.602, 4.289, 5.354], [2.514, 9.981, 6.023], [3.943, 3.288, 6.276], [4.932, 0.46, 10.132], [9.007, 8.393, 6.132], [6.515, 9.331, 14.456], [3.984, 0.674, 7.88], [2.973, 6.073, 6.444], [8.116, 2.613, 7.257], [3.692, 1.853, 5.521], [0.547, 2.799, 11.521], [1.791, 4.208, 9.61], [9.042, 3.619, 8.105], [3.614, 4.779, 5.622], [7.008, 1.477, 5.321], [5.408, 4.01, 13.539], [8.846, 6.849, 5.579], [2.985, 3.447, 12.112], [6.509, 9.027, 12.863], [8.65, 8.45, 7.73], [5.913, 5.393, 8.838], [3.452, 0.6, 9.425], [7.153, 1.943, 10.827], [7.804, 3.417, 10.964], [5.533, 1.786, 10.782], [5.29, 4.676, 10.131], [8.103, 7.584, 11.251], [5.018, 3.096, 9.906], [7.038, 2.917, 6.091], [8.126, 9.652, 9.892], [1.665, 5.462, 7.195], [5.004, 1.807, 12.301], [0.455, 6.001, 23.673], [4.077, 6.058, 20.038], [2.832, 4.245, 19.54], [8.095, 7.742, 21.664], [5.375, 0.746, 21.859], [2.935, 9.577, 15.368], [8.139, 2.49, 23.618], [3.738, 9.481, 19.965], [0.45, 2.501, 23.678], [2.265, 0.85, 15.202], [2.714, 7.608, 19.559], [0.056, 6.295, 18.08], [7.692, 1.094, 16.064], [0.448, 9.503, 23.679], [6.847, 4.241, 23.246], [7.899, 7.776, 19.543], [9.168, 9.487, 19.866], [9.108, 0.898, 17.787], [6.701, 5.755, 19.497], [9.296, 6.165, 19.852], [8.095, 4.239, 21.66], [8.139, 9.487, 23.624], [5.374, 4.246, 21.856], [1.597, 7.752, 23.25], [0.124, 0.749, 21.862], [2.832, 0.958, 19.484], [2.845, 7.758, 21.663], [1.03, 0.397, 18.752], [0.915, 4.39, 17.498], [8.095, 0.738, 21.666], [5.374, 7.75, 21.858], [9.401, 2.707, 15.826], [5.217, 9.506, 18.339], [0.122, 7.751, 21.863], [4.259, 2.497, 22.145], [6.846, 7.742, 23.249], [6.481, 7.77, 18.017], [6.827, 2.829, 16.347], [1.595, 0.751, 23.253], [8.144, 5.986, 23.619], [9.51, 2.496, 22.147], [3.965, 2.554, 20.085], [5.698, 2.495, 23.673], [2.89, 9.503, 23.623], [9.191, 5.73, 16.542], [9.273, 2.383, 20.045], [7.764, 3.957, 19.668], [10.305, 9.608, 17.878], [0.116, 2.444, 18.03], [4.019, 7.667, 17.98], [8.869, 3.805, 18.061], [7.798, 0.718, 19.503], [2.846, 4.249, 21.66], [2.896, 6.001, 23.614], [2.893, 2.504, 23.622], [9.512, 5.995, 22.147], [1.575, 5.886, 19.508], [9.056, 7.904, 17.807], [1.258, 6.71, 16.256], [9.508, 9.498, 22.15], [6.844, 0.741, 23.25], [6.541, 9.529, 19.898], [5.702, 5.995, 23.67], [4.262, 5.998, 22.141], [1.484, 1.916, 16.625], [0.124, 4.246, 21.862], [0.648, 4.375, 14.391], [1.057, 8.14, 18.55], [1.6, 4.249, 23.248], [4.258, 9.499, 22.148], [5.697, 9.494, 23.676], [2.845, 0.755, 21.666], [7.564, 7.143, 16.121], [0.818, 0.781, 13.845], [10.186, 2.734, 13.477], [6.786, 0.132, 17.647], [3.313, 5.205, 15.384], [5.648, 8.178, 15.233], [4.829, 3.805, 16.072], [3.991, 0.559, 17.938], [6.19, 0.324, 14.938], [4.121, 4.52, 18.024], [3.452, 7.531, 15.074], [7.581, 4.867, 14.689], [1.553, 2.714, 19.424], [6.682, 2.376, 19.524], [1.526, 4.992, 15.782], [10.476, 9.784, 15.889], [8.367, 4.079, 16.234], [8.087, 9.029, 14.971], [5.293, 6.115, 18.328], [9.785, 10.074, 14.138], [8.717, 0.976, 14.185], [4.115, 5.452, 10.864]]}, "structure_after_r2SCAN": {"cell_angstrom": [10.5, 10.5, 29.0], "elements": "O O Si O O Si O O O O Si Si O Si O O Si Si Si O Si O O O Si Si O O O O Si Si O O O O Si O O O O O Si O Si Si O Si O O O O Si O O O O O O O O Si O Si Si Si O O Si O O O O O Hf O O O O O O Hf Hf Hf Hf O Hf Hf O O O O O O O Hf O Hf O O O O O O Hf O Hf Hf O O Hf O Hf O O O O O Hf Hf Hf O O Hf O O O Hf O O O Hf Hf O O Hf O O O O Hf Hf O O Dy O Dy O O O Dy O O O Dy O O O Ti O Ti O Ti Ti O O", "tags": "1001110011011110011100101001010001101000000101000011000101100111111101012112212121111221111122222121122112221122212211111111222211122122121122221111111111111111111111", "positions_angstrom": [[8.25, 3.73, 12.493], [4.109, 6.675, 7.45], [1.584, 4.051, 7.973], [6.616, 6.384, 12.864], [6.633, 4.548, 11.133], [1.97, 3.09, 10.777], [2.352, 7.379, 5.697], [8.678, 5.124, 7.59], [2.697, 1.862, 9.995], [8.778, 3.631, 9.704], [1.629, 8.667, 6.417], [6.907, 4.79, 13.087], [9.575, 9.443, 12.286], [1.65, 8.539, 9.652], [5.269, 7.678, 11.006], [1.655, 8.47, 8.044], [7.398, 9.168, 8.506], [3.801, 6.999, 11.372], [6.628, 7.691, 11.892], [3.677, 2.365, 14.456], [3.836, 0.393, 6.275], [2.869, 3.189, 7.505], [6.151, 5.58, 16.571], [0.127, 3.354, 7.809], [4.194, 2.958, 13.024], [7.943, 5.652, 6.226], [7.91, 9.407, 5.406], [0.089, 8.474, 10.144], [6.96, 10.434, 7.586], [2.573, 7.426, 10.377], [5.672, 6.67, 7.87], [6.789, 10.482, 5.965], [5.194, 10.15, 5.725], [2.462, 9.915, 9.898], [3.46, 7.208, 12.906], [5.534, 3.272, 6.631], [9.15, 8.809, 10.864], [0.074, 8.82, 5.929], [6.182, 8.06, 8.565], [6.534, 6.389, 6.538], [7.602, 4.289, 5.354], [2.514, 9.981, 6.023], [3.943, 3.288, 6.276], [4.946, 0.431, 10.112], [9.007, 8.393, 6.132], [6.571, 9.418, 14.313], [3.984, 0.674, 7.88], [2.973, 6.073, 6.444], [8.116, 2.613, 7.257], [3.692, 1.853, 5.521], [0.549, 2.761, 11.397], [1.823, 4.229, 9.594], [9.042, 3.619, 8.105], [3.614, 4.779, 5.622], [7.008, 1.477, 5.321], [5.437, 4.026, 13.463], [8.846, 6.849, 5.579], [2.982, 3.443, 12.073], [6.54, 9.077, 12.728], [8.65, 8.45, 7.73], [5.913, 5.393, 8.838], [3.46, 0.575, 9.422], [7.167, 1.916, 10.793], [7.828, 3.376, 10.948], [5.547, 1.767, 10.741], [5.301, 4.672, 10.128], [8.094, 7.565, 11.155], [5.053, 3.094, 9.877], [7.038, 2.917, 6.091], [8.128, 9.675, 9.876], [1.665, 5.462, 7.195], [5.006, 1.808, 12.251], [0.544, 6.073, 23.449], [4.172, 6.144, 19.818], [2.906, 4.308, 19.33], [8.184, 7.814, 21.44], [5.464, 0.819, 21.635], [2.982, 9.588, 15.294], [8.229, 2.562, 23.395], [3.835, 9.543, 19.725], [0.539, 2.573, 23.454], [2.324, 0.853, 15.091], [2.802, 7.678, 19.331], [0.145, 6.361, 17.871], [7.777, 1.166, 15.873], [0.537, 9.575, 23.455], [6.936, 4.313, 23.022], [7.976, 7.835, 19.328], [9.246, 9.56, 19.655], [9.171, 0.96, 17.586], [6.792, 5.818, 19.291], [9.382, 6.236, 19.649], [8.184, 4.311, 21.437], [8.228, 9.559, 23.401], [5.463, 4.318, 21.632], [1.686, 7.824, 23.026], [0.214, 0.821, 21.638], [2.916, 1.027, 19.267], [2.934, 7.83, 21.439], [1.097, 0.465, 18.594], [0.995, 4.45, 17.312], [8.184, 0.81, 21.442], [5.463, 7.822, 21.634], [9.459, 2.779, 15.641], [5.288, 9.568, 18.09], [0.212, 7.823, 21.639], [4.348, 2.569, 21.921], [6.935, 7.814, 23.025], [6.55, 7.822, 17.82], [6.918, 2.896, 16.186], [1.684, 0.823, 23.029], [8.233, 6.058, 23.395], [9.6, 2.568, 21.924], [4.05, 2.621, 19.859], [5.787, 2.567, 23.449], [2.98, 9.575, 23.4], [9.286, 5.798, 16.338], [9.355, 2.452, 19.826], [7.844, 4.023, 19.458], [10.382, 9.673, 17.722], [0.168, 2.522, 17.863], [4.078, 7.705, 17.718], [8.964, 3.896, 17.868], [7.856, 0.778, 19.29], [2.935, 4.321, 21.436], [2.985, 6.074, 23.39], [2.982, 2.576, 23.398], [9.602, 6.067, 21.923], [1.669, 5.96, 19.293], [9.123, 7.968, 17.602], [1.368, 6.762, 16.09], [9.598, 9.57, 21.927], [6.933, 0.814, 23.026], [6.61, 9.594, 19.668], [5.791, 6.067, 23.446], [4.352, 6.07, 21.918], [1.496, 1.955, 16.45], [0.214, 4.318, 21.638], [0.732, 4.44, 14.2], [1.137, 8.208, 18.351], [1.689, 4.321, 23.024], [4.347, 9.571, 21.925], [5.786, 9.566, 23.453], [2.934, 0.828, 21.443], [7.641, 7.195, 15.924], [0.913, 0.811, 13.693], [10.264, 2.76, 13.371], [6.847, 0.203, 17.436], [3.393, 5.219, 15.236], [5.706, 8.296, 15.129], [4.911, 3.82, 15.934], [4.048, 0.623, 17.696], [6.268, 0.43, 14.739], [4.216, 4.579, 17.843], [3.532, 7.556, 15.04], [7.643, 4.974, 14.528], [1.64, 2.781, 19.22], [6.766, 2.447, 19.306], [1.612, 5.036, 15.597], [10.564, 9.837, 15.732], [8.434, 4.156, 16.043], [8.136, 9.116, 14.833], [5.376, 6.178, 18.129], [9.88, 10.119, 13.999], [8.814, 1.023, 14.014], [4.143, 5.45, 10.877]]}, "notes_on_the_results": {"known_limit": "Where our DFT code holds a lanthanide's 4f shell in the core, it uses pslibrary's PAW files with an added f projector. That projector was set by agreement with VASP, so a repeat in VASP isn't wholly independent. "}, "run_times": ["melt and quench of 2 cells with the learned potential PET-MAD, 64 runs (166 atoms): 2,446 to 5,198 s each on 4 vCPUs (AMD EPYC, Intel Xeon).", "r²SCAN relaxation in our DFT code, 127 runs (166 atoms): 114 to 1,018 s each on 16 vCPUs (AMD EPYC, Intel Xeon).", "HSE06 single point in our DFT code, 4 runs (166 atoms): 541 to 1,932 s each on 16 vCPUs (AMD EPYC, Intel Xeon)."]}